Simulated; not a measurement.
{"formula": "Sb2O3", "space_group": "Fd-3m", "property": "Bader charges", "method": {"name": "r²SCAN+rVV10, with Bader's analysis of the density", "program": "our DFT code", "known_error": "In our tests on over 100 crystals, our DFT code's and VASP's mean charges of an element differed by 0.01 e in the median, and by about 0.3 e at most, in perchlorates, where our DFT code's match a calculation with all the electrons."}, "notes": ["A Bader charge is not an oxidation state: in a salt it's usually smaller, and in an alloy it also counts how the atoms share the space.", "Our own script averages the atoms' charges, and gives any maximum of the density on a bond between two like atoms of a non-metal or metalloid to those atoms.", "The values leave out spin–orbit coupling.", "The remaining notes are on the crystal's structure and ground state.", "In a crystal of molecules, the gap in r²SCAN+rVV10 was typically 35 to 45% narrower than by G₀W₀ in our tests."], "values": {"mean_charges_e": {"Sb": 1.97, "O": -1.31}, "mean_basin_volumes_Å3": {"Sb": 21.7, "O": 14.0}}, "structure": {"origin_choice": 2, "cell": {"a": 11.096}, "sites": [["Sb", "32e", 0.2409, 0.2409, 0.2409], ["O", "48f", 0.3123, 0.125, 0.125]], "relaxed_in": "r²SCAN+rVV10", "starting_structure": "a measured one from the Crystallography Open Database"}, "ground_state": {"method": "r²SCAN+rVV10", "program": "our DFT code", "energy_above_hull_meV_per_atom": 0, "magnetic_order": "none"}, "run_times": {"this_property": ["Our DFT code, r²SCAN+rVV10 single point with Bader charges (20 atoms, 5×5×5 k-mesh): 31 s on 4 vCPUs (Intel Xeon)."]}}